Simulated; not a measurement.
{"formula": "ZrCoRhSn", "space_group": "F-43m", "property": "orbital make-up of the electronic states", "method": {"name": "r²SCAN, with Löwdin's projections of the states", "program": "our DFT code", "known_error": "In our tests on 61 crystals, our DFT code and VASP agreed within 0.05 eV on a centre and 1 point on a share nine times in ten, but another choice of orbitals often changes a share by 10 to 60% of itself, and typically moves a centre by 0.1 eV, or by 0.3 for an early metal's d and 0.7 for a metal's p."}, "notes": ["Our DFT code projects the states on free atoms' orbitals, made orthogonal by Löwdin's method, and our own script averages over energy, so counts and shares are approximate.", "A shell's centre is the mean energy of the middle 80% of its filled states, over all its element's atoms, and its marks are the means around their 10% and 90% points. Its count includes its share of the bonds, so a formally empty shell has one too.", "Energies are from the Fermi level, and states are counted down to −12 eV, or −17 for Zr 4d, Sn 5s and Sn 5p. A shell may have gaps between its marks, so its centre is a mean and needn't be a level. Weight in a distant band can pull a mark far out, and the centre too.", "Densities of states are of both spins, and are converged to about 5%, except beside narrow peaks and in dips. Those at the Fermi level are averaged over about 0.1 eV, so beside a steep edge they take in its tail.", "The rest of the states lies in shells that aren't named, such as most elements' outer s, or in no orbital, as between the atoms. Most metals' empty p shells aren't projected on, so their neighbours' counts and shares take in part of that weight.", "These states are calculated without spin–orbit coupling, which would split Sn 5p.", "The remaining notes are on the crystal's structure and ground state.", "r²SCAN puts the magnetic metals Cr, Fe and Co too low in energy beside many of their compounds, so one that has been made can seem unstable, most of all where that element is among its competing phases.", "r²SCAN can give a metal moments that are too large, or that the real one lacks, and can choose the wrong order."], "structure": {"cell": {"a": 6.411}, "sites": [["Zr", "4a", 0, 0, 0], ["Co", "4c", 0.25, 0.25, 0.25], ["Rh", "4d", 0.75, 0.75, 0.75], ["Sn", "4b", 0.5, 0.5, 0.5]], "relaxed_in": "r²SCAN", "starting_structure": "a calculated one from the Open Quantum Materials Database"}, "values": {"filled_shells": {"Zr 4d": {"electrons_per_atom": 3.1, "centre_eV": -2.91, "lower_mark_eV": -6.0, "upper_mark_eV": -0.7}, "Co 3d": {"electrons_per_atom": 7.8, "centre_eV": -2.45, "lower_mark_eV": -4.1, "upper_mark_eV": -1.2}, "Rh 4d": {"electrons_per_atom": 8.4, "centre_eV": -3.12, "lower_mark_eV": -4.8, "upper_mark_eV": -1.6}, "Sn 5s": {"electrons_per_atom": 1.3, "centre_eV": -8.86, "lower_mark_eV": -9.8, "upper_mark_eV": -4.7}, "Sn 5p": {"electrons_per_atom": 3.0, "centre_eV": -3.95, "lower_mark_eV": -5.9, "upper_mark_eV": -1.2}}, "states_at_the_fermi_level_per_eV_per_atom": 0.16, "mean_states_per_eV_per_atom_in_ranges_from_the_fermi_level": {"−1.5 to 0 eV": 0.66, "−0.3 to 0 eV": 0.23, "0 to 0.3 eV": 0.13, "0 to 1.5 eV": 0.5}, "shares_at_the_fermi_level_percent": {"Zr 4d": 44, "Rh 4d": 20, "Co 3d": 14, "Sn 5p": 12, "Sn 5s": 1, "the rest": 10}, "states_at_the_fermi_level_per_eV_per_atom_of_its_element": {"Zr 4d": 0.28, "Co 3d": 0.087, "Rh 4d": 0.13, "Sn 5s": 0.005, "Sn 5p": 0.079}}, "ground_state": {"method": "r²SCAN", "program": "our DFT code", "energy_above_hull_meV_per_atom": 6, "magnetic_order": "ferromagnetic"}, "notes_on_the_results": {"notes": ["Within 1.5 eV of the Fermi level the density of states, per eV and atom and averaged over about 0.1 eV, is highest (1.59) at the lower end of that range. Within 1.5 eV of the Fermi level it is lowest (0.12) at +0.15 eV."]}, "run_times": {"this_property": ["Our DFT code, r²SCAN single point with density of states (4 atoms, 10×10×10 k-mesh, 18×18×18 k-mesh for the density of states, spin-polarised): 55 s on 4 vCPUs (AMD EPYC)."]}}